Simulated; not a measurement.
{"formula": "Li2SnSe3·7H2O", "space_group": "P-1", "property": "refractive index and optical absorption", "method": {"name": "r²SCAN+rVV10 by independent particles, moved to HSE06's gap, without excitons, local fields, phonons or spin–orbit coupling", "program": "dft", "known_error": "In our tests on three crystals of molecules or rare-gas atoms the refractive index was 6 to 9% too high, partly because their relaxed cells are denser than the measured ones."}, "notes": ["The onsets rest on HSE06's gap, which is too narrow in such crystals, and leave out excitons, which lower a real edge and so take back much of that error, or reverse it. In our two tests, that gap lay 0.3 and 0.4 eV above the measured edge of absorption.", "The remaining notes are on the crystal's structure and ground state.", "In a crystal of molecules, the gap in r²SCAN+rVV10 was typically 35 to 45% narrower than by G₀W₀ in our tests."], "values": {"refractive_index_at_long_wavelengths": 1.91, "electronic_permittivity": 3.66, "refractive_index_at_589_nm": 2.01, "refractive_index_at_589_nm_by_polarisation": {"at 42° from a": 1.89, "at 40° from c": 2.01, "at 43° from b": 2.13}, "birefringence_at_long_wavelengths": 0.162, "birefringence_at_589_nm": 0.236, "abbe_number": 11, "onset_of_direct_absorption_at_1_per_μm_eV": 3.16, "onset_above_band_gap_eV": 0.17, "onset_of_direct_absorption_at_10_per_μm_eV": 3.35, "direct_absorption_at_589_nm_per_μm": 0, "efficiency_of_an_ideal_solar_cell_0.5_μm_thick_by_direct_absorption_percent": 3.1}, "structure": {"cell": {"a": 7.186, "b": 9.456, "c": 10.47, "alpha": 77.21, "beta": 70.81, "gamma": 74.39}, "sites": [["Li", "2i", 0.06, 0.2595, 0.1321], ["Li", "2i", 0.3041, 0.9213, 0.7807], ["Sn", "2i", 0.4022, 0.6222, 0.3768], ["O", "2i", 0.0756, 0.3254, 0.94], ["O", "2i", 0.1067, 0.4184, 0.2021], ["O", "2i", 0.1092, 0.1012, 0.7925], ["O", "2i", 0.2053, 0.7601, 0.7502], ["O", "2i", 0.2532, 0.0726, 0.1369], ["O", "2i", 0.3633, 0.8757, 0.9548], ["O", "2i", 0.4464, 0.0962, 0.3618], ["H", "2i", 0.0132, 0.5873, 0.0951], ["H", "2i", 0.018, 0.4437, 0.2907], ["H", "2i", 0.0413, 0.1425, 0.7216], ["H", "2i", 0.0918, 0.1818, 0.8426], ["H", "2i", 0.2074, 0.3545, 0.905], ["H", "2i", 0.2366, 0.4406, 0.1939], ["H", "2i", 0.2267, 0.0103, 0.2268], ["H", "2i", 0.2058, 0.777, 0.6536], ["H", "2i", 0.3015, 0.6662, 0.7652], ["H", "2i", 0.2991, 0.9446, 0.0227], ["H", "2i", 0.3897, 0.0899, 0.1171], ["H", "2i", 0.362, 0.0231, 0.4026], ["H", "2i", 0.388, 0.7773, 0.0087], ["H", "2i", 0.3903, 0.1752, 0.4179], ["Se", "2i", 0.1478, 0.8497, 0.438], ["Se", "2i", 0.2787, 0.3981, 0.5477], ["Se", "2i", 0.4918, 0.446, 0.8572]], "relaxed_in": "r²SCAN+rVV10", "starting_structure": "a measured one from the Crystallography Open Database"}, "ground_state": {"method": "r²SCAN+rVV10", "program": "dft", "energy_above_hull_meV_per_atom": 0, "magnetic_order": "none"}, "notes_on_the_results": {"notes": ["Every transition is moved up by 0.62 eV, which makes the least direct gap 3.06 eV, as in HSE06. The band gap in HSE06 is 2.99 eV, and without phonons nothing is absorbed between the two.", "The transition across r²SCAN+rVV10's least direct gap, at Γ, is forbidden or nearly so: its Kane energy 2|p|²/m is under 0.01 eV. The first transition at that point whose mean Kane energy is 1 eV or more lies 0.14 eV higher.", "Some polarisation reaches 1 per μm at 3.11 eV, and at 3.33 eV all of them do, a spread of 0.22 eV. The first polarisation lies at 33° from b and the last at 49° from b, 75° apart.", "Up to 10 eV, the mean ε₂, smoothed by 0.1 eV, has peaks of 2.7 at 3.6 eV and 4.6 at 7.6 eV.", "Sunlight (AM1.5G) offers 1.9 mA/cm² above the band gap of 2.99 eV, of which a film 500 nm thick on a mirror, with no reflection at its front, absorbs 1.2 by direct transitions. With only the radiative loss of a perfect absorber with that gap, a film's efficiency would be 3.1%."]}, "run_times": {"this_property": ["HSE06 single point with band energies (54 atoms, 18 k-points, bands at 10 k-points): 50 s on 32 vCPUs (AMD EPYC).", "r²SCAN+rVV10 single point with independent-particle optics (54 atoms, 32 k-points, 269 bands, k·p interpolation between the k-points): 2.2 min on 16 vCPUs (Intel Xeon).", "r²SCAN+rVV10 single point with independent-particle optics (54 atoms, 32 k-points, 1 k-point for the optics, 73 empty bands): 50 s on 16 vCPUs (Intel Xeon).", "Together these used 75 vCPU-minutes."]}}